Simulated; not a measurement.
{"formula": "Cd3ZnO4", "space_group": "Pmn2_1", "property": "infrared spectrum", "method": {"name": "r²SCAN, from the harmonic vibrations at Γ and the Born charges", "program": "dft", "known_error": "In our tests of r²SCAN on 200 measured infrared and Raman lines of 41 crystals, half of the frequencies were within 1.6% and nine in ten within 7%, soft ones worst, but no intensity was compared with a measurement."}, "notes": ["By symmetry, the optical modes are 10A2, seen in Raman spectra alone; and 13A1 + 9B1 + 13B2, seen in both Raman and infrared spectra.", "Only a few kinds of bond are examined in naming a mode's motion, so it may also stretch others.", "The lines are at their harmonic, transverse frequencies. Stability away from Γ wasn't calculated. Intensities are areas, averaged over directions and for a mole of the formula as it's written. A relative one has the largest as 100, and is null where symmetry forbids the line. Brackets give the direction of the field that is absorbed. Only the main shares of the kinetic energy are given.", "The remaining notes are on the crystal's structure and ground state.", "The gap of an oxide of Zn, Cd, In or tetravalent Sn in r²SCAN is often half the real one."], "caution": "Some of these results are doubtful; see the notes after them.", "values": {"infrared_active_lines": 35, "strongest_line_cm-1": null}, "structure": {"cell": {"a": 7.052, "b": 6.117, "c": 5.57}, "sites": [["Cd", "2a", 0, 0.1581, 0], ["Cd", "4b", 0.2477, 0.3307, 0.498], ["Zn", "2a", 0, 0.8292, 0.4963], ["O", "2a", 0, 0.1361, 0.6028], ["O", "2a", 0, 0.8259, 0.1433], ["O", "4b", 0.233, 0.6771, 0.6003]], "relaxed_in": "r²SCAN", "starting_structure": "a calculated one from the Alexandria database"}, "ground_state": {"method": "r²SCAN", "program": "dft", "energy_above_hull_meV_per_atom": 62, "magnetic_order": "none"}, "notes_on_the_results": {"notes": ["In r²SCAN the least direct gap is only 0.27 eV, under our limit of 0.3 eV, below which the response to a field may not be converged. So the spectrum's numbers are only as calculated, and none but the number of lines counts as a value.", "The second strongest line, at 324 cm⁻¹, is 97% as strong as the strongest, so a small error could make them change places.", "The Born charges, as means over directions and each element's atoms, are 2.33 for Cd, 2.24 for Zn and −2.31 for O."]}, "run_times": {"this_property": ["r²SCAN DFPT Γ-point phonons, permittivity and Born charges with their ground state (16 atoms, 160 k-points, 1,848-point k-mesh for the density and further k-points of its own for the field's response): 14 s on one H100 GPU."]}}